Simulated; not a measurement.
{"formula": "Y3Mg2Au3Sn", "space_group": "Amm2", "property": "optical response and colour of a metal", "method": {"name": "r²SCAN", "program": "dft", "known_error": "In our tests on 21 metals, its reflectance near 633 nm missed the measured one by 4 percentage points in the median, but by 19 to 28 in copper, TiN and AuAl₂, and in an earlier test by 38 in VN."}, "notes": ["The spectrum is that of independent particles, without local fields or spin–orbit coupling. The free electrons' damping isn't calculated, but taken as 0.1 eV. The transitions between bands are smeared by 0.1 eV, and their lifetimes, which would smooth peaks and dips, are left out.", "A reflectance is a flat surface's at normal incidence, and the colour is that of its mirror reflection in daylight. They and ε are means over polarisations. The film is free-standing and has that mean ε, and the sunlight is AM1.5G. The sphere is far smaller than the wavelength, and a value for a range is a mean over photon energy.", "r²SCAN puts the filled d bands of Au too high, so any transitions from them begin too low, in a true metal by some tenths of an eV.", "The lowest plasmon is taken as the first energy at which ε₁ rises through zero with an ε₂ under 2, or under 5 if that zero is sharp. The strongest peak of energy loss can lie far higher. Over 8 eV ε₁ often grazes zero, so the plasmon can be many eV wide, and another zero could have counted. Its energy hasn't been tested against measurement."], "values": {"unscreened_plasma_energy_of_free_electrons_eV": 3.19, "least_unscreened_plasma_energy_over_polarisations_eV": 2.4, "polarisation_of_plasmon_and_onset": "along a", "lowest_plasmon_eV": 12.52, "interband_onset_eV": null, "reflectance_percent": {"450 nm": 50, "550 nm": 55, "633 nm": 57, "650 nm": 58}, "permittivity_at_633_nm": {"ε1": -3.9, "ε2": 19}, "interband_ε2": {"0.5 eV": 54, "0.75 eV": 33, "1 eV": 29, "1.25 eV": 28, "1.5 eV": 29, "2 eV": 19, "3 eV": 12, "5 eV": 5.9}, "plasmonic_quality_−ε1/ε2_at_633_nm": 0.2, "colour_CIELAB": {"L*": 79, "a*": 1, "b*": 5, "C*": 5}, "sunlight_absorbed_by_an_opaque_piece_percent": 43, "daylight_through_a_10_nm_film_percent": 26, "width_of_hyperbolic_range_eV": 0.0, "absorption_of_a_small_sphere_in_water_um2_per_um3": {"400 to 700 nm": 18, "700 to 1350 nm": 4.9}, "mean_interband_ε2_from_800_to_2500_nm": 32}, "structure": {"cell": {"a": 4.218, "b": 12.82, "c": 7.551}, "sites": [["Y", "2a", 0, 0, 0], ["Y", "4d", 0, 0.2017, 0.3769], ["Mg", "4e", 0.5, 0.123, 0.7068], ["Au", "2a", 0, 0, 0.6036], ["Au", "4e", 0.5, 0.1705, 0.0738], ["Sn", "2b", 0.5, 0, 0.3347]], "relaxed_in": "r²SCAN", "starting_structure": "a guess, made by putting other elements into another crystal's structure, and relaxing or resizing it with learned potentials"}, "ground_state": {"method": "r²SCAN", "program": "dft", "energy_above_hull_meV_per_atom": 0, "magnetic_order": "none"}, "notes_on_the_results": {"notes": ["The free electrons' plasma energy is 3.19 eV (4.3 along a, 2.4 along b and 2.5 along c). The plasmon is given for light polarised along a, where the crystal conducts best. That polarisation's ε₁ first rises through zero at 1.08 eV, but with an ε₂ of 24 that is too damped to count as a plasmon. The lowest zero that is sharp, or has little loss, is the plasmon at 12.52 eV.", "Up to 8 eV, the mean ε₂ of the transitions between bands has a local peak of 6.1 at 6.5 eV. For light polarised along a, the ε₂ of the transitions between bands is already over 1 at 0.3 eV, the lowest energy that is looked at, so no onset is given. A clear window, in which it stays under 1 just above the plasmon, is looked for only where the plasmon lies under 5 eV.", "At 633 nm, depending on the polarisation, it reflects 55% along a, 56% along b and 61% along c, a contrast of 6 points.", "The absorption of a small sphere of it in water has no strong, clear peak between 0.5 and 5 eV, but rises to 74 μm² per μm³ by 5 eV. The sphere's plasmon needs ε₁ near −3.5 and a small ε₂.", "From 2.52 eV to 3.42 eV, ε₁ is negative for one polarisation and positive for another, and that is the widest of several such stretches. But to count as hyperbolic it has to be larger in size than ε₂ in both, and no such range is 0.05 eV wide. Within that stretch it comes nearest at 3.16 eV, where ε is 1.6 + 9.9i along a, −3.4 + 11i along b and −7.2 + 10i along c."]}, "run_times": {"this_property": ["r²SCAN single point with independent-particle optics (9 atoms, 300 k-points, 150-point k-mesh for the optics, 137 bands, k·p interpolation between the k-points): 1.7 min on 4 vCPUs (AMD EPYC)."]}}